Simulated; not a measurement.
{"title": "Further dissociation, on bare Rh(111): first ZnEt₂ dissociates at its bond to Et; and in this step the fragment gives Et to the face", "sort": "further dissociation", "process": "Steps of this sort occur in chemical vapour and atomic layer deposition. These molecules and this surface are one of many combinations that were calculated for comparison, and need not be a working process.", "equation": "ZnEt* → Zn* + Et*", "notation": "A star marks what is bound to the surface. Et is ethyl.", "surface": "bare Rh(111), carrying the product of ZnEt₂ → ZnEt* + Et*. Its Zn atom is bonded to three Rh of the face's own", "molecules": ["ZnEt₂, diethylzinc (DEZ)"], "series": [{"series": "on several surfaces: first ZnEt₂ dissociates at its bond to Et; and in this step the fragment gives Et to the face", "what_changes": "the surface", "here": "bare Rh(111)"}, {"series": "on bare Rh(111): ZnEt₂ loses one Et after another, the first as it arrives from the gas", "what_changes": "the number of ligands already lost", "here": 1}], "method": {"slab": "The slab was cut from the bulk crystal, with 4 atomic layers. The lowest 2 are held at the bulk's places. The cell has r²SCAN+rVV10's own lattice constants. For this record DFT relaxed all but the 32 held atoms of the slab's 79 (Rh₆₄ZnC₄H₁₀), in a periodic cell of 10.71 by 10.71 Å at 120° (0.99 nm²) that is 25 Å high.", "dft": "Plane-wave PAW DFT in our DFT code, with a cutoff of 510 eV (around which the plane waves fade out), a 3×3 mesh of k-points centred on Γ, Gaussian smearing of 0.2 eV and a dipole correction. Structures were converged on r²SCAN+rVV10's own forces, to 0.03 eV/Å unless a doubt says otherwise, by our optimiser, in which a learned potential only chooses the next point. Each energy is then a single point with a search for lower electronic states, magnetic ones included. That search keeps the metal's magnetic order.", "search": "Paths were searched with the potential PET-MAD (PET-MAD-S 1.6, learned from r²SCAN without spin), with D3(BJ) added. From 3 choices of reacting atoms it relaxed 260 poses with the bonds half made, tried to climb from 35 of them to saddles, and drove the bonds from 20 other starts, and found 23 paths, repeats included. A second learned potential made 150 further searches for saddles. The path that is given began as the second potential's proposal. 6 of the lowest paths were then tried in DFT. The record gives one that runs downhill from the gas if there is one, and otherwise the lowest, preferring those without side reactions. Each saddle has a negative curvature in DFT, and was followed down on both sides. A lower path, or another reaction altogether, may exist.", "zero_point_terms": "They are harmonic, from the vibrations of 11 atoms at and around the reacting bonds, with all the others held. Each is for r²SCAN+rVV10's own states, and needn't suit a method whose value is between others.", "warnings": "The optimiser's points go through the program's interface for dynamics, which can warn of a trajectory's energy whenever the search jumps to an unrelated structure. A real change of electronic state at a given structure shows against its single point, and is then listed as a doubt."}, "known_errors": ["This sort of step hasn't been checked against measurements. Where 17 of our saddles' energies from the gas were set against experiments, mostly for small molecules on silicon and metals, r²SCAN+rVV10 was off by 0.38 eV on average (70% of their mean size), and too low in 16. On the same structures the error was 0.30 eV (55%) in rev-vdW-DF2, 0.28 eV (51%) in RPBE.", "In 97 random steps of this kind, searched with one potential, a second search with twice the tries found a path more than 0.1 eV lower, or one with no barrier, in 16, where barriers averaged 0.9 eV. Three slower ones hadn't ended, and neither search can find a mechanism that wasn't among its routes.", "On our structures, mostly of non-metals, VASP's single points repeated 133 of r²SCAN+rVV10's barriers to 0.008 eV on average (1% of their mean size), and 159 reaction energies to 0.012 eV (1%). A finer k-mesh moved such values by under 0.01 eV on average (under 1%), and by 0.17 eV at most.", "Energies are electronic ones, extrapolated to no smearing, with no zero-point, thermal or entropy terms and no spin–orbit coupling. They hold for this slab and coverage, and the slab's size wasn't varied for this case."], "doubts": ["Some of these results are doubtful; see the notes after them."], "reacting_bonds": {"site_and_mechanism": "towards a Rh atom bonded to nine Rh and one Zn", "bonds_to_break": ["Zn65–C74"], "pairs_that_the_search_drew_together": ["C74–Rh54"]}, "outcome": "One saddle was found on the path.", "values": [{"quantity": "barrier", "definition": "The energy of the saddle less that of the surface before the step. The path itself starts 0.33 eV above the latter, and no barrier between those two was calculated.", "eV": {"r²SCAN+rVV10": 0.36, "rev-vdW-DF2": 0.37, "RPBE": 0.82}, "agreement": "The slab's 2 methods with dispersion span 0.01 eV, or 3% of r²SCAN+rVV10's value.", "zero_point_term_to_add_eV": {"r²SCAN+rVV10": -0.03}}, {"quantity": "reverse barrier", "definition": "The energy of the saddle less that of the path's end.", "eV": {"r²SCAN+rVV10": 0.21, "rev-vdW-DF2": 0.25, "RPBE": 0.2}, "agreement": "The slab's 2 methods with dispersion span 0.04 eV, or 19% of r²SCAN+rVV10's value.", "zero_point_term_to_add_eV": {"r²SCAN+rVV10": -0.01}}, {"quantity": "reaction energy", "definition": "The energy of the path's end less that of the surface before the step. It's negative where the step releases energy. The product is the minimum in which this path ends, and may not be the lowest.", "eV": {"r²SCAN+rVV10": 0.15, "rev-vdW-DF2": 0.13, "RPBE": 0.62}, "zero_point_term_to_add_eV": {"r²SCAN+rVV10": -0.03}}, {"quantity": "reaction energy to the lowest product found", "definition": "The same equation's energy, to the lowest product of a separate search over sites and conformers, which a learned potential proposed and DFT relaxed. No path to that product was calculated. This case's series take this value. Its route or site, before it relaxed: towards a Rh atom bonded to nine Rh and one Zn. In it Zn65 is bonded to Rh64, Rh59 and Rh60; C74 is bonded to H78, H79, C73 and Rh54.", "eV": {"r²SCAN+rVV10": -0.01, "rev-vdW-DF2": -0.03, "RPBE": 0.43}, "agreement": "The slab's 2 methods with dispersion agree on the sign, and span 0.02 eV."}], "rate_constants": {"about": "log₁₀ of rates in s⁻¹ over one saddle at one site, by harmonic transition-state theory. Each takes its method's energies, and r²SCAN+rVV10's quantum vibrations of the atoms that the zero-point terms cover, with those under 50 cm⁻¹ raised to that. The spread is that of the methods with dispersion. It isn't the whole error, since tunnelling, other paths, anharmonic motion and the other atoms' entropy are left out. None is given where a barrier is too low for the theory, or from a molecule that the method binds by under 3kT. They haven't been checked against measurements, and aren't rates of growth or etching.", "tables": [{"of": "From the surface before the step over the saddle.", "rates": [{"celsius": 100, "log10_per_second": {"r²SCAN+rVV10": 7.2, "rev-vdW-DF2": 6.9, "RPBE": 0.9}, "spread_in_decades": 0.3}, {"celsius": 200, "log10_per_second": {"r²SCAN+rVV10": 8.1, "rev-vdW-DF2": 7.9, "RPBE": 3.1}, "spread_in_decades": 0.2}, {"celsius": 300, "log10_per_second": {"r²SCAN+rVV10": 8.6, "rev-vdW-DF2": 8.5, "RPBE": 4.6}, "spread_in_decades": 0.1}, {"celsius": 400, "log10_per_second": {"r²SCAN+rVV10": 9.1, "rev-vdW-DF2": 8.9, "RPBE": 5.6}, "spread_in_decades": 0.2}]}, {"of": "Backwards from the path's end over the saddle.", "rates": [{"celsius": 100, "log10_per_second": {"r²SCAN+rVV10": 9.3, "rev-vdW-DF2": 8.8, "RPBE": 9.4}, "spread_in_decades": 0.5}, {"celsius": 200, "log10_per_second": {"r²SCAN+rVV10": 9.9, "rev-vdW-DF2": 9.5, "RPBE": 9.9}, "spread_in_decades": 0.4}, {"celsius": 300, "log10_per_second": {"r²SCAN+rVV10": 10.3, "rev-vdW-DF2": 9.9, "RPBE": 10.3}, "spread_in_decades": 0.4}, {"celsius": 400, "log10_per_second": {"r²SCAN+rVV10": 10.5, "rev-vdW-DF2": 10.3, "RPBE": 10.6}, "spread_in_decades": 0.2}]}]}, "notes": ["In rev-vdW-DF2 the atoms' moments differ much from r²SCAN+rVV10's in the surface before the step, the saddle and the path's end.", "In RPBE the atoms' moments differ much from r²SCAN+rVV10's in the surface before the step, the saddle and the path's end."], "states": {"about": "All of these are r²SCAN+rVV10's, unless a key names another method. An atom's number is its place in the cell, and a bonded neighbour is any atom within about 1.3 times the sum of the covalent radii, which at a saddle can be a mere contact. Energies count from the surface before the step, with any arriving gas far away. An imaginary wavenumber is from DFT's curvature along a direction that the optimiser's model gave, so its size is a lower limit. Atoms' moments are Hirshfeld's. A d band's centre is taken from 10 eV below the Fermi level to 5 eV above. The dipole is the whole cell's, and is positive where its positive end is on top.", "in_order": [{"state": "the surface before the step", "is": "a minimum", "energy_eV": 0.0, "lengths_Å": {"Zn65–C74": 1.96, "C74–Rh54": 4.44}, "bonded_neighbours_Å": {"Rh54": "Zn65 2.54, 9 Rh at 2.66 to 2.71", "Zn65": "C74 1.96, Rh54 2.54, Rh59 2.59, Rh55 2.59", "C74": "H78 1.09, H79 1.09, C73 1.53, Zn65 1.96"}, "bader_charges_e": {"Rh54": -0.16, "Zn65": 0.58, "C74": -0.27}, "moments_muB": {"cell": 1.14, "Rh54": -0.31, "Zn65": -0.01, "C74": 0.0}, "work_function_eV": 4.74, "d_band_centres_from_the_fermi_level_eV": {"Rh54": -2.02, "Zn65": -6.43}, "cell's_moment_by_method_muB": {"r²SCAN+rVV10": 1.1, "rev-vdW-DF2": 0.0, "RPBE": 0.0}, "dipole_e_Å": 0.27}, {"state": "the path's start", "is": "a minimum", "energy_eV": 0.33, "lengths_Å": {"Zn65–C74": 2.36, "C74–Rh54": 2.15}}, {"state": "the saddle", "is": "a saddle", "energy_eV": 0.36, "lengths_Å": {"Zn65–C74": 2.7, "C74–Rh54": 2.1}, "imaginary_wavenumber_per_cm": 53, "bonded_neighbours_Å": {"Rh54": "C74 2.10, 9 Rh at 2.68 to 2.86, Zn65 2.81", "Zn65": "Rh59 2.41, Rh55 2.43, Rh54 2.81, Rh60 3.06", "C74": "H79 1.09, H78 1.11, C73 1.52, Rh54 2.10"}, "bader_charges_e": {"Rh54": 0.06, "Zn65": 0.42, "C74": -0.12}, "moments_muB": {"cell": 1.94, "Rh54": -0.12, "Zn65": 0.0, "C74": 0.01}, "work_function_eV": 4.27, "dipole_e_Å": 0.53, "other_bonds_since_the_reactants": "Rh60–Zn65 formed"}, {"state": "the path's end", "is": "a minimum", "energy_eV": 0.15, "lengths_Å": {"Zn65–C74": 3.53, "C74–Rh54": 2.08}, "bonded_neighbours_Å": {"Rh54": "C74 2.08, 9 Rh at 2.66 to 2.80", "Zn65": "Rh60 2.45, Rh59 2.47, Rh55 2.59", "C74": "H79 1.09, H78 1.10, C73 1.51, Rh54 2.08"}, "bader_charges_e": {"Rh54": 0.09, "Zn65": 0.33, "C74": -0.1}, "moments_muB": {"cell": 2.08, "Rh54": -0.14, "Zn65": 0.0, "C74": 0.01}, "work_function_eV": 4.32, "dipole_e_Å": 0.5, "other_bonds_since_the_reactants": "Rh60–Zn65 formed, and Rh54–Zn65 parted"}]}, "structures": {"about": "Positions in Å of the reacting groups and the atoms that hold them, with the vacuum along +z. The slab is periodic in its plane, so two bonded atoms may be printed a cell apart. The minima and saddles are r²SCAN+rVV10's.", "the path's start": "Rh54 6.69 -0.82 12.75; Rh55 5.32 1.56 12.49; Rh59 8.09 1.57 12.49; Rh60 6.70 3.86 12.51; Zn65 6.71 1.08 14.44; C73 5.50 -1.98 15.36; C74 6.72 -1.24 14.85; H78 6.94 -0.44 15.62; H79 7.63 -1.84 14.93", "the saddle": "Rh54 6.69 -0.78 12.77; Rh55 5.30 1.55 12.48; Rh59 8.11 1.55 12.48; Rh60 6.70 3.85 12.53; Zn65 6.73 1.48 14.45; C73 5.50 -2.02 15.30; C74 6.68 -1.20 14.82; H78 6.75 -0.31 15.49; H79 7.64 -1.71 14.99", "the path's end": "Rh54 6.68 -0.80 12.67; Rh55 5.34 1.54 12.53; Rh59 8.07 1.51 12.50; Rh60 6.68 3.92 12.50; Zn65 6.85 2.43 14.43; C73 5.63 -2.13 15.22; C74 6.59 -1.07 14.73; H78 6.32 -0.10 15.14; H79 7.62 -1.29 15.03"}, "notes_on_the_results": {"doubts": ["In r²SCAN+rVV10 this slab is slightly lower with weak magnetic moments, which are probably an artefact of the functional."]}, "run_times": ["search for the lowest product with the learned potential PET-MAD and D3(BJ), 2 runs (79 atoms): 303 to 500 s each on 16 vCPUs (AMD EPYC).", "first guesses at the step's saddles with the learned potential PET-MAD and D3(BJ), 2 runs (79 atoms): 253 to 279 s each on 16 vCPUs (AMD EPYC, Intel Xeon).", "relaxations with a learned potential, and not DFT, 2 runs (79 atoms): 13 to 39 s each on one shared H100.", "checks of the proposed structures with the learned potential PET-MAD and D3(BJ), 3 runs (79 atoms): 13 to 113 s each on 8 vCPUs (AMD EPYC).", "r²SCAN+rVV10 relaxation in our DFT code, with the learned potential PET-MAD choosing the steps, 12 runs (64 to 79 atoms): 170 to 2,039 s each on 16 vCPUs (AMD EPYC, Intel Xeon).", "r²SCAN+rVV10 single point in our DFT code, with a search for lower electronic states, 15 runs (64 to 79 atoms): 407 to 2,194 s each on 16 vCPUs (AMD EPYC, AMD EPYC 9755, Intel Xeon, Intel Xeon 6975P-C).", "r²SCAN+rVV10 relaxation of a molecule in our DFT code, with the learned potential PET-MAD choosing the steps (15 atoms): 26 s on 8 vCPUs (AMD EPYC).", "r²SCAN+rVV10 single point of a molecule in our DFT code, with a search for lower electronic states (15 atoms): 30 s on 8 vCPUs (AMD EPYC).", "search for the step's paths with the learned potential PET-MAD and D3(BJ) (79 atoms): 2,471 s on 16 vCPUs (AMD EPYC).", "searches for saddles and their ends with a learned potential, and not DFT, 3 runs (79 atoms): 21 to 95 s each on one shared H100.", "turning groups about their bonds, with no energies: 3 s on 4 vCPUs (AMD EPYC).", "r²SCAN+rVV10 search for saddles and their ends in our DFT code, with the learned potential PET-MAD choosing the steps (79 atoms): 29,858 s on 16 vCPUs (Intel Xeon).", "rev-vdW-DF2 single point in our DFT code, with a search for lower electronic states, 2 runs (79 atoms): 258 to 372 s each on 16 vCPUs (AMD EPYC, Intel Xeon).", "RPBE single point in our DFT code, with a search for lower electronic states, 2 runs (79 atoms): 307 to 518 s each on 16 vCPUs (Intel Xeon).", "rev-vdW-DF2 single points on 2 structures in our DFT code, with a search for lower electronic states (79 atoms): 1,027 s on 16 vCPUs (Intel Xeon).", "RPBE single points on 2 structures in our DFT code, with a search for lower electronic states (79 atoms): 936 s on 16 vCPUs (Intel Xeon).", "r²SCAN+rVV10 force constants by finite differences in our DFT code, 3 runs (79 atoms): 3,130 to 6,234 s each on 16 vCPUs (AMD EPYC, Intel Xeon)."]}